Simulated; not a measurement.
{"formula": "Ni4Rh4Pt", "space_group": "I4/mmm", "property": "magnetic ground state among collinear orders", "method": {"name": "r²SCAN", "program": "dft", "known_error": "On metals of V to Ni other than oxides and halides in our tests, it told rightly whether a magnet has a net moment or is an antiferromagnet in 82 of 96, made strong magnets' net moments 14% too large on average, and gave moments to 13 of 22 that have no magnetic order. Its competing phases and elements may have used any of our builds. Put on one zero, their energies agreed within 0.13 meV per atom in nine of ten, but about one magnetic run in fifty ended in another state."}, "notes": ["The moments are spins alone, and a site's is that within a sphere whose radius is about 0.4 of its atom's shortest bond.", "The values with spin–orbit coupling rest on a further run, with no atom moved and the spins started along c. All the others leave it out.", "Moments that are too large can reverse the polarisation's sign, as they do in iron.", "In our tests r²SCAN made most magnetic metals' net moments too large, a few by over half. A weak moment can be several times too large, and even a large one may not be real.", "The magnetic orders were compared without spin–orbit coupling, which is strong on Rh, and can change which is lowest."], "caution": "Some of these results are doubtful; see the notes after them.", "structure": {"cell": {"a": 7.916, "c": 3.677}, "sites": [["Ni", "8h", 0.3306, 0.3306, 0], ["Rh", "8i", 0.3319, 0, 0], ["Pt", "2a", 0, 0, 0]], "relaxed_in": "r²SCAN", "starting_structure": "a calculated one from the Alexandria database"}, "values": {"magnetic_order": "ferromagnetic", "kind_of_order_is_decided_in_this_method": true, "net_moment_μB_per_formula_unit": 7.79, "magnetisation_T": 0.79, "site_moments_μB": {"Ni": 0.99, "Rh": 0.94, "Pt": 0.47}, "spin_polarisation_at_fermi_level_percent": -31, "with_spin_orbit": {"sizes_of_spin_moments_μB": {"Ni": 0.94, "Rh": 0.86, "Pt": 0.42}, "net_spin_moment_μB_per_formula_unit": 7.23}, "without_it_on_the_same_k_points": {"sizes_of_spin_moments_μB": {"Ni": 0.95, "Rh": 0.88, "Pt": 0.43}, "net_spin_moment_μB_per_formula_unit": 7.35}, "list_of_orders": [{"order": "parallel spins", "energy_meV_per_magnetic_atom": 0}, {"order": "spins opposed in half of the Ni–Ni pairs at 2.58 Å, 1/6 of the Ni–Rh pairs at 2.62 Å and none of the Ni–Ni pairs at 2.68 Å (0.6 to 0.9 μB on Ni, 0.3 μB on Rh and 0.4 μB on Pt)", "energy_meV_per_magnetic_atom": 59}, {"order": "spins opposed in half of the Ni–Ni pairs at 2.58 Å, 1/3 of the Ni–Rh pairs at 2.62 Å and none of the Ni–Ni pairs at 2.68 Å (0.7 μB on Ni, 0.3 μB on Rh and no moment on Pt)", "energy_meV_per_magnetic_atom": 65}, {"order": "spins opposed in all of the Ni–Ni pairs at 2.58 Å and none at 2.68 Å (0.7 μB on Ni, 0.1 μB on Rh and 0.3 μB on Pt)", "energy_meV_per_magnetic_atom": 69}]}, "ground_state": {"method": "r²SCAN", "program": "dft", "energy_above_hull_meV_per_atom": 37}, "notes_on_the_results": {"notes": ["By their coarse meshes of k-points, the list's energies can be several meV off.", "The polarisation is averaged over about 0.1 eV, and is negative since it favours the minority spin.", "This is the lowest state found from 12 collinear starts. The list's distances and energies, per Ni or Rh atom, are from rougher runs with fewer k-points, on the structure relaxed from parallel spins. With the two compared states relaxed and with the full k-points, the best other state lies 57 meV per Ni or Rh atom higher. The list leaves out further states, from +74 up."]}}